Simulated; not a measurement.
{"formula": "Ag3SCl", "space_group": "P2_1", "property": "Bader charges", "method": {"name": "r²SCAN, with Bader's analysis of the density", "program": "our DFT code", "known_error": "In our tests on over 100 crystals, our DFT code's and VASP's mean charges of an element differed by 0.01 e in the median, and by about 0.3 e at most, in perchlorates, where our DFT code's match a calculation with all the electrons."}, "notes": ["Sites are numbered by element in the order of the structure's list, and are given only where an element's atoms differ by 0.05 e or more.", "A Bader charge is not an oxidation state: in a salt it's usually smaller, and in an alloy it also counts how the atoms share the space.", "Our own script averages the atoms' charges, and gives any maximum of the density on a bond between two like atoms of a non-metal or metalloid to those atoms.", "The remaining notes are on the crystal's structure and ground state.", "r²SCAN puts Cu's and Ag's filled d levels too high, so such a compound's gap is typically 0.6 to 1.1 eV too narrow, and can close."], "structure": {"cell": {"a": 4.382, "b": 4.826, "c": 10.259, "beta": 90.15}, "sites": [["Ag", "2a", 0.137, 0, 0.4487], ["Ag", "2a", 0.1808, 0.7009, 0.866], ["Ag", "2a", 0.3426, 0.1972, 0.7121], ["S", "2a", 0.3484, 0.6981, 0.6371], ["Cl", "2a", 0.1992, 0.6959, 0.1092]], "relaxed_in": "r²SCAN", "starting_structure": "a calculated one from the Alexandria database"}, "values": {"mean_charges_e": {"Ag": 0.44, "S": -0.7, "Cl": -0.62}, "charges_of_unlike_sites_e": {"Ag1": 0.36, "Ag2": 0.51, "Ag3": 0.44}, "mean_basin_volumes_Å3": {"Ag": 20.2, "S": 21.2, "Cl": 26.8}}, "ground_state": {"method": "r²SCAN", "program": "our DFT code", "energy_above_hull_meV_per_atom": 15, "magnetic_order": "none"}, "run_times": {"this_property": ["Our DFT code, r²SCAN single point with Bader charges (10 atoms, 168 k-points): 41 s on 4 vCPUs (Intel Xeon)."]}}